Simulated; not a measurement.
{"formula": "AgV2O6", "space_group": "C2/c", "property": "effective masses", "method": {"name": "r²SCAN without spin–orbit coupling or phonons, as the bare bands' conductivity masses, averaged over each edge's carriers at 300 K", "program": "The DFT code and BoltzTraP2 26.3.1"}, "notes": ["A carrier's mass is the harmonic mean over directions.", "The distance to the next band is the least at one k-point, among the states within 0.1 eV of the edge.", "The moments are held in their order, which a real crystal may have lost at 300 K. Another order, even of nearly the same energy, can halve or double a heavy mass.", "Coordinates of k are in the reciprocal axes of the conventional cell.", "The remaining notes are on the crystal's structure and ground state.", "r²SCAN can choose the wrong magnetic order, or give one to a crystal that really has none."], "caution": "Some of these results are doubtful; see the notes after them.", "structure": {"cell": {"a": 10.997, "b": 9.182, "c": 5.803, "beta": 113.76}, "sites": [["Ag", "4e", 0, 0.1055, 0.25], ["V", "8f", 0.212, 0.4111, 0.2328], ["O", "8f", 0.1191, 0.0839, 0.6338], ["O", "8f", 0.1525, 0.4936, 0.9319], ["O", "8f", 0.1607, 0.2426, 0.2067]], "relaxed_in": "r²SCAN", "starting_structure": "a calculated one from the Alexandria database"}, "values": {"electron_mass_mₑ": 7.7, "electron_masses_by_direction_mₑ": {"at 5° from [10−1]": 4.6, "along b": 10, "at 27° from the normal to the ab plane": 13}, "electron_density_of_states_mass_mₑ": 7.0, "effective_density_of_conduction_states_at_300_K_per_cm3": 4.6e+20, "conduction_bottom_at": "zone-boundary point k = (0, 0, 0.5)", "distance_to_the_next_conduction_band_of_its_spin_eV": 2.02, "hole_mass_mₑ": 3.7, "hole_masses_by_direction_mₑ": {"at 20° from [101]": 2.0, "along b": 5.4, "at 17° from [10−1]": 8.2}, "hole_density_of_states_mass_mₑ": 4.7, "effective_density_of_valence_states_at_300_K_per_cm3": 2.6e+20, "valence_top_at": "zone-boundary point k = (1, 0, −0.5)", "distance_to_the_next_valence_band_of_its_spin_eV": 0.25}, "ground_state": {"method": "r²SCAN", "program": "dft", "energy_above_hull_meV_per_atom": 59, "magnetic_order": "antiferromagnetic"}, "notes_on_the_results": {"notes": ["The gap of these bands, 0.49 eV, is well under HSE06's, 1.79, so their edges may be other states than the real ones, or have other shapes.", "The remaining notes are on the crystal's structure and ground state.", "Another structure of this formula, one built by analogy with a form of CuV₂O₆, in space group P-1, lies 42 meV per atom below the crystal.", "Without a U, the gap in r²SCAN of a compound with moments on an open d shell can be several times too narrow."], "on_the_method": {"known_error": "We have no test on magnets or on bands as narrow as its electrons' and holes', whose masses depend strongly on the functional, and whose real carriers often hop as small polarons."}}, "run_times": {"this_property": ["r²SCAN single point with band energies, 5 runs (18 atoms, 144 k-points, spin-polarised): from 26 s (bands at 43 k-points) to 88 s (bands at 293 k-points) on 16 vCPUs (AMD EPYC), summing to 4.9 min.", "BoltzTraP2, band interpolation and Boltzmann transport (18 atoms, 8 bands, 356 irreducible k-points): 6 s on 4 vCPUs (AMD EPYC).", "Together these used 79 vCPU-minutes."]}}